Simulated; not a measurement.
{"formula": "Na2VSiO4(CO3)", "space_group": "P2_1/m", "property": "band gap", "method": {"name": "HSE06, without phonons or spin–orbit coupling", "program": "dft", "known_error": "In our tests on seven magnetic oxides of Ti or V, HSE06's gap was 0.9 to 2.2 eV wider than the measured one."}, "notes": ["The least direct gap is taken within one spin.", "HSE06's band edges were sought on its k-mesh, at points where the ground state's bands lie at or near their edges, and where its own levels pointed to a narrower gap. So a place that symmetry doesn't fix is usually taken from those bands, and is only rough.", "Excitations within a partly filled d shell can absorb light far below this gap.", "Coordinates of k are in the reciprocal axes of the conventional cell.", "The remaining notes are on the crystal's structure and ground state.", "r²SCAN+U can choose the wrong magnetic order, or give one to a crystal that really has none.", "A U can give moments to a compound with one d electron that really has none, as it does the metal SrVO₃, and VO₂, whose ions really pair."], "caution": "The crystal's structure or ground state is in some doubt; see the notes after the results.", "structure": {"cell": {"a": 5.296, "b": 6.536, "c": 8.883, "beta": 92.44}, "sites": [["Na", "4f", 0.2319, 0.001, 0.2797], ["V", "2e", 0.2029, 0.25, 0.8581], ["Si", "2e", 0.7289, 0.25, 0.0683], ["C", "2e", 0.2782, 0.25, 0.5831], ["O", "2e", 0.0541, 0.25, 0.6367], ["O", "2e", 0.3227, 0.25, 0.4469], ["O", "2e", 0.4241, 0.25, 0.0201], ["O", "2e", 0.456, 0.25, 0.6904], ["O", "2e", 0.8724, 0.25, 0.9072], ["O", "4f", 0.1984, 0.5468, 0.838]], "relaxed_in": "r²SCAN+U (U = 1 eV on V)", "starting_structure": "a calculated one from the Materials Project"}, "values": {"band_gap_eV": 2.89, "gap_type": "indirect", "valence_top_at": "zone-boundary point k = (0, 0, 0.5)", "conduction_bottom_at": "near k = (0.48, 0.34, 0)", "least_direct_gap_eV": 3.03, "least_direct_gap_at": "near k = (0.25, 0, −0.25)", "sizes_of_the_largest_moments_within_atomic_spheres_μB": {"V": 0.78}}, "ground_state": {"method": "r²SCAN+U", "program": "dft", "energy_above_hull_meV_per_atom": 46, "band_gap_eV": 1.25, "magnetic_order": "ferromagnetic", "kind_of_order_is_decided_in_this_method": false}, "notes_on_the_results": {"notes": ["Both edges belong to the majority spin.", "The remaining notes are on the crystal's structure and ground state.", "The magnetic order is undecided, since the lowest states are too close to rank with confidence."]}, "run_times": {"this_property": ["HSE06 single point with band energies (24 atoms, 24 k-points, bands at 6 k-points, spin-polarised): 85 s on 16 vCPUs (Intel Xeon)."]}}